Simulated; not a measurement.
{"formula": "V4ZnAsN2", "space_group": "P-6m2", "property": "Bader charges", "method": {"name": "r²SCAN, with Bader's analysis of the density", "program": "our DFT code", "known_error": "In our tests on over 100 crystals, our DFT code's and VASP's mean charges of an element differed by 0.01 e in the median, and by about 0.3 e at most, in perchlorates, where our DFT code's match a calculation with all the electrons."}, "notes": ["Sites are numbered by element in the order of the structure's list, and are given only where an element's atoms differ by 0.05 e or more.", "A Bader charge is not an oxidation state: in a salt it's usually smaller, and in an alloy it also counts how the atoms share the space.", "Our own script averages the atoms' charges, and gives any maximum of the density on a bond between two like atoms of a non-metal or metalloid to those atoms.", "Electrons between the atoms, as in an electride, count as an atom's unless the density has a maximum there.", "The remaining notes are on the crystal's structure and ground state.", "r²SCAN can give a metal moments that are too large, or that the real one lacks, and can choose the wrong order."], "caution": "The crystal's structure or ground state is in some doubt; see the notes after the results.", "values": {"mean_charges_e": {"V": 1.26, "Zn": -0.59, "As": -0.95, "N": -1.75}, "charges_of_unlike_sites_e": {"V1": 1.32, "V2": 1.19}, "mean_basin_volumes_Å3": {"V": 9.5, "Zn": 17.9, "As": 17.9, "N": 10.0}}, "structure": {"cell": {"a": 2.973, "c": 12.23}, "sites": [["V", "2g", 0, 0, 0.3471], ["V", "2h", "1/3", "2/3", 0.1737], ["Zn", "1a", 0, 0, 0], ["As", "1d", "1/3", "2/3", 0.5], ["N", "2i", "2/3", "1/3", 0.258]], "relaxed_in": "r²SCAN", "starting_structure": "a calculated one from the Open Quantum Materials Database"}, "ground_state": {"method": "r²SCAN", "program": "our DFT code", "energy_above_hull_meV_per_atom": 141, "magnetic_order": "antiferromagnetic"}, "notes_on_the_results": {"notes": ["The remaining notes are on the crystal's structure and ground state.", "In its magnetic order, a distortion strains the crystal by up to 0.4%, which is averaged out in the structure that is given."]}, "run_times": {"this_property": ["Our DFT code, r²SCAN single point with Bader charges (16 atoms, 648 k-points, spin-polarised): 2.3 min on 16 vCPUs (Intel Xeon)."]}}